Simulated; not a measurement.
{"formula": "MnF5", "space_group": "P2_1", "property": "surface energy and band edges", "of": {"face": "(0 2 1)", "terminations": ["F, with half a plane of F at 0.20 Å, F at 0.43 Å, F (out of MnF) at 0.66 Å, half a plane of F at 0.99 Å, Mn at 1.21 Å, half a plane of F at 1.33 Å, F at 1.55 Å, MnF3 (out of MnF4) at 1.89 Å and F at 2.16 Å beneath it as cut", "F (out of MnF4), with half a plane of F at 0.56 Å, half a plane of F at 0.94 Å, Mn (out of MnF) at 1.32 Å, half a plane of F at 1.72 Å and F at 1.99 Å beneath it as cut"]}, "method": {"name": "r²SCAN+rVV10 on a slab, with HSE06 for the band edges that are marked so", "program": "dft", "known_error": "Magnets with a gap are untested, and on ten faces of other crystals ionisation energies were on average 0.8 eV too low in r²SCAN and 0.4 eV off in HSE06, and up to 1.7 and 1.1 too low."}, "notes": ["The slab was started in the crystal's magnetic order, and no other was tried at the face.", "Layers, chains or molecules can stay where the learned potential left them, with forces under the limit, so the outer atoms' moves are unsure.", "The moments are sizes, for each element's outermost atoms, however deep those lie. Each is within a sphere whose radius is about 0.4 of its atom's shortest bond, so a change in that bond at the face changes the value by that alone.", "The cut isn't flat, but goes round some atoms.", "The cut breaks no bond between nearest neighbours.", "The slab's two sides differ, so its energy and stress are their means, and any pair of numbers is in the order of the terminations.", "The slab's atoms weren't shaken in DFT, so any distortion that orders the orbitals at the face may have been missed. In our tests with a U on six faces whose ions have a choice of orbitals, shaking lowered two surface energies, by 12 and 23%.", "The slab is bare and stoichiometric. A learned potential (PET-OMat) chose its cut and starting positions, from which r²SCAN+rVV10 relaxed it, with its middle held. A reconstruction may have been missed.", "The remaining notes are on the crystal's structure and ground state.", "Without a U, the gap in r²SCAN+rVV10 of a compound with moments on an open d shell can be several times too narrow.", "r²SCAN+rVV10 can choose the wrong magnetic order, or give one to a crystal that really has none."], "caution": "Some of these results are doubtful; see the notes after them.", "structure": {"cell": {"a": 5.146, "b": 8.592, "c": 6.709, "beta": 95.31}, "sites": [["Mn", "2a", 0.1656, 0, 0.0557], ["Mn", "2a", 0.2882, 0.4082, 0.587], ["F", "2a", 0.1539, 0.1341, 0.2422], ["F", "2a", 0.1999, 0.8302, 0.929], ["F", "2a", 0.0426, 0.5868, 0.1181], ["F", "2a", 0.1259, 0.4021, 0.8377], ["F", "2a", 0.4399, 0.4098, 0.3739], ["F", "2a", 0.4342, 0.0831, 0.969], ["F", "2a", 0.3811, 0.8869, 0.2598], ["F", "2a", 0.0118, 0.9205, 0.5416], ["F", "2a", 0.2829, 0.2112, 0.6161], ["F", "2a", 0.3226, 0.6019, 0.639]], "relaxed_in": "r²SCAN+rVV10", "starting_structure": "a guess, made by putting other elements into another crystal's structure, and relaxing or resizing it with learned potentials", "slab": {"atoms": 120, "thickness_A": 18.1, "surface_cell": {"a": 5.15, "b": 15.93, "gamma": 94.5}}}, "values": {"mean_surface_energy_J_per_m2": 0.13, "ionisation_energy_eV": [9.62, 9.88], "electron_affinity_eV": [9.25, 9.52], "ionisation_energy_hse06_eV": [11.43, 11.6], "electron_affinity_hse06_eV": [9.18, 9.35], "mean_tensile_surface_stress_averaged_over_directions_N_per_m": -0.1, "outer_atoms_move_out_from_slab_middle_A": [{"F": -0.04}, {"F": -0.01}], "moment_within_spheres_of_topmost_atoms_μB": [{"Mn": 1.66}, {"Mn": 1.65}], "their_moment_within_spheres_in_the_crystal_μB": [{"Mn": 1.66}, {"Mn": 1.66}]}, "ground_state": {"method": "r²SCAN+rVV10", "program": "dft", "energy_above_hull_meV_per_atom": 11, "magnetic_order": "ferromagnetic"}, "notes_on_the_results": {"notes": ["The electron affinity lies outside the usual range, so it may be wrong.", "In r²SCAN+U+rVV10 (U = 1.7 eV on Mn) the crystal has a gap of 0.46 eV. Here it's relaxed and cut without the U, which our slabs keep only for closed shells, or for magnets with a clear gap. The slab's d or f electrons may still have settled in other orbitals than the crystal's, which isn't checked directly.", "Another cut of this face gives 0.18 J/m², as the mean of its two sides.", "The remaining notes are on the crystal's structure and ground state.", "The crystal's relaxation moved far from the starting structure."]}, "run_times": {"this_property": ["The learned potential PET-OMat, first guess at the structure, which DFT may not use (24 atoms): 15 s on 4 vCPUs (Intel Xeon).", "The learned potential PET-OMat, screening and relaxations of candidate slabs, 5 runs: from 3.2 min (at most 96 atoms, 1 face) to 12 min (at most 96 atoms, 12 faces) on 16 vCPUs (AMD EPYC), summing to 32 min.", "r²SCAN+rVV10 single point, 21 runs (spin-polarised): from 27 s (24 atoms, 120 k-points) to 14 min (120 atoms, 12 k-points, cell with vacuum) on 16 vCPUs, summing to 59 min.", "r²SCAN+rVV10 single point (120 atoms, 44 k-points, spin-polarised, cell with vacuum): 26 min on 32 vCPUs (Intel Xeon).", "r²SCAN+rVV10 relaxation in a fixed cell, 8 runs (spin-polarised, cell with vacuum): from 65 s (48 atoms, 15 k-points, 6 steps) to 17 min (120 atoms, 10 k-points, 7 steps) on 16 vCPUs, summing to 55 min.", "r²SCAN+rVV10 single point with band energies, 6 runs (spin-polarised): from 16 s (24 atoms, 72 k-points, bands at 1 k-point) to 12 min (120 atoms, 12 k-points, bands at 22 k-points, cell with vacuum) on 16 vCPUs, summing to 32 min.", "HSE06 single point, 5 runs (spin-polarised): from 46 s (24 atoms, 24 k-points) to 22 min (72 atoms, 8 k-points, cell with vacuum) on 16 vCPUs, summing to 68 min.", "Together these used 79 vCPU-hours.", "These runs were for 5 cuts of its faces together."]}}